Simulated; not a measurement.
{"film": "amorphous In–Ga–Zn oxide (In:Ga:Zn = 1:3:6)", "defect": "one added H", "series": "Added H atoms in amorphous In–Ga–Zn oxide (In:Ga:Zn = 1:3:6), from site to site", "method": "Plane-wave PAW DFT in our DFT code, at the one k-point (¼, ¼, ¼) and at the film's own fixed lattice. r²SCAN found the structures, with the middle of a smooth cutoff at 330 eV in the searches and then at 540 eV. HSE06, DD-PBE0 and HISS are single points at those structures, at 510 eV. DD-PBE0 has 1/ε∞ = 0.288 of exact exchange, by the film's calculated ε∞, and HISS is a double range-separated hybrid. An even number of electrons was relaxed without spin, and then tested for a lower magnetic state in r²SCAN, but in the hybrids only at saddles with a narrow gap. \"HSE06, relaxed\" is no single point, but has each structure converged again in HSE06. At each charge DFT relaxed starting structures about the site, and for a full shell that stayed there a learned potential proposed more. The lowest form at the site was taken, which needn't be the lowest in the cell. Where hops were searched, it then settled, step by step, into any lower minimum that it reaches with its electrons kept, either over less than 0.2 eV or, if that minimum is no hop away, by a way no higher than its lowest hop. Values are for the settled form unless they say otherwise. H was searched throughout one sphere, of radius 3.5 Å about an O, so its forms lie at different places. At +1 it's a hydroxyl. At −1 it was searched as H⁻ on metal, and separately as a hydroxyl beside two electrons that metals trap within 4.2 Å of the H, and a level takes the lower of those in each method unless it says otherwise. That second search mostly began by drawing two metals together as the O between them made way. It had no learned potential, hops or settling, so how fast its form arises is unknown, and charge 0 wasn't started from it. A formation energy has the Fermi level at the conduction edge, counts O from ½O₂ and H from ½H₂ at rest, and has Kumagai and Oba's correction for a charge's images. A level (q/q′) is the Fermi level at which those charges tie. Levels are counted from the same method's conduction edge in the perfect cell, with its atoms at rest, so a negative one is in the gap and a positive one in the band. That edge is at Γ, from a 2×2×2 mesh. Electrons that spread over more than a quarter of the atoms are the band's, and give no value. Atoms' shares and charges, lengths and harmonic wavenumbers are r²SCAN's. A free energy adds the ideal gas and three modes for each atom that comes or goes, and no other change in the film's vibrations or edges. To see whether the glass itself had relaxed, each full shell's form was undone, with any missing O put back in the best of up to 25 holes. A form one hop away wasn't, and may include such a gain. It's the end of one of the lowest few hops, and others may end lower. In, Ga and Zn count as bonded to O within 2.65, 2.35 and 2.5 Å, and to H within 2.45, 2.2 and 2.25. A bond to O is broken or made if it passes that by 0.15 Å on both sides. Coordinates are in Å from the O, the vacant site, the H or the middle of two H.", "film's_making": "The film is modelled by 8 cubic, periodic and stoichiometric cells of 154 atoms, with no surface and no hydrogen of their own. A learned potential cooled each from a melt, at 10 K/ps from 1,900 to 700 K, at no pressure. r²SCAN relaxed the cells to zero pressure, though a cube keeps a shear stress of about 1 GPa, and aged them: it put a vacancy (neutral, and +2) or a proton at each O, or a hydride beside each metal atom, relaxed, undid that and relaxed again, and kept any form that was over 0.04 eV lower with no O–O or metal–metal bond. A wider search can still find lower ones. A sputtered or ALD film isn't made so, and its structure may differ.", "known_errors": "At 34 sites r²SCAN's search was repeated with twice the effort and another seed. Of their 60 forms, 49 kept their energy within 0.05 eV. Seven came out lower, by up to 0.4 eV (about 30% of r²SCAN's gap), and four higher, by up to 0.75. Forms in five compositions were relaxed again in cells eight times as large, in r²SCAN at the lower cutoff and with no new search. Some bare vacancies then gave their electrons to the band, and fell by 0.4 to 1.5 eV (30% of r²SCAN's gap or more), so the small cell can hold forms that a film wouldn't. They were all three neutral ones whose filled level lay within 0.3 eV of the conduction edge, three of 13 from there to 0.7, and seven of nine at +1 within 0.6, but none of 13 deeper forms. With electrons kept at the defect, 39 levels moved by 0.05 eV (root mean square; 4% of that gap), and 81 formation energies by 0.06, but 20 others, in which more than five atoms move over 0.5 Å, by 0.18 (15%). At the same structures, 16 r²SCAN levels differed in VASP by 0.04 eV, and 40 formation energies by 0.07 (root mean squares; 3 and 5% of the gap). From each method's conduction edge, 29 levels lay on average 0.57 eV higher in r²SCAN than in the RPA with G₀W₀'s edge, and 0.40 higher in HSE06 (19 and 14% of G₀W₀'s gap). DD-PBE0's and HISS's differed from the RPA's by 2 and 5% of it (root mean squares), though their gaps are 17% wider. Those tests were made before the hydroxyl was searched at −1. With about twice the starts its energy stayed within 0.05 eV at 17 of 24 sites, fell at six, by up to 0.3 eV (about 25% of r²SCAN's gap), and rose at one, by 0.4. A site then also starts from the whole cell's other minima, which lowered about one in eight, by a median of 0.3 eV and up to 1.2. Others may be missed by as much. In cells eight times as large, 20 forms with two electrons trapped beside one H were relaxed again too. Five of the nine whose filled level lay over r²SCAN's conduction edge or within 0.3 eV of it gave them to the band, but none of 11 deeper ones. With their electrons kept, their levels moved by 0.05 eV (root mean square; 3% of r²SCAN's gap). With the hydroxyl, 13 r²SCAN levels differed in VASP by 0.02 eV (2% of the gap), and 11 lay on average 0.57 eV over the RPA's, HSE06's 0.36 over, DD-PBE0's 0.04 under and HISS's 0.06 over (19, 12, 1 and 2% of G₀W₀'s gap). The correction for images puts its whole charge at the H, which by a model of two point charges lowers its level by about 0.02 eV.", "lab_check": "We found no measured thermodynamic level or formation energy of this defect in an amorphous film, so those and their trends with composition are unchecked. r²SCAN and HSE06 make H a shallow donor in crystalline ZnO, In₂O₃ and β-Ga₂O₃, as H or muonium is observed to be, while DD-PBE0 and HISS put its (+1/−1) level 0.3 eV under β-Ga₂O₃'s conduction edge. In dense amorphous InGaZnO₄ each method makes the lowest H⁺ stabler than the lowest H⁻ up to the conduction edge, in all eight cells, and in HSE06 no neutral atom was stable at any of 58 sites, as measured carriers and muons imply. A hydroxyl beside two trapped electrons, which was searched after that check, is stabler than the cell's lowest H⁺ at the edge in one of them in DD-PBE0 and HISS, and in none in r²SCAN or HSE06. With no bar set, H⁻'s filled level there (at the 50 or so sites where it stood out from the valence band) was on average 27% shallower in HSE06 than a measured state that grows with H but may be OH's, and 3 to 6% deeper in HISS and DD-PBE0. Five of hydrogen's harmonic wavenumbers in crystalline ZnO and In₂O₃ were 5.3% from measured ones in r²SCAN (root mean square, with the stretches' anharmonicity taken out), which just misses our bar of 5%. HSE06's gap of amorphous InGaZnO₄ is 21% under measured ones, and DD-PBE0's and HISS's are 8 to 9% over.", "cell": {"atoms": "In7 Ga21 Zn42 O84", "side_Å": 12.48, "film's_density_g/cm³": 5.44}, "site": "cell 8, site 132, an O that was chosen at random, apart from its cell's others", "cell's_gap_eV": {"r²SCAN": 1.4, "HSE06": 2.58, "DD-PBE0": 3.66, "HISS": 3.5, "HSE06, relaxed": 2.62}, "calculated_static_permittivity_in_the_correction": 11.7, "charges": [{"charge": "+1", "starting_structures": "52, of which 15 went to another place or bonding", "hydrogen_is": "a hydroxyl", "hydrogen": [{"nearest_O_Å": 0.989, "next_O_Å": 1.76, "between_those_O_Å": 2.73, "nearest_O's_metals": "Zn at 2.02 Å (4 O), Zn at 2.08 Å (4 O), In at 2.46 Å (5 O)", "Bader_charge_e": 0.59}], "from_the_chosen_site_Å": 3.25, "film's_change": {"furthest_move": "Zn by 0.53 Å", "move_over_0.5_Å": "1 Zn", "bonds_broken": "1 Zn–O"}, "atoms_within_3.5_Å_xyz": "H 0.00 0.00 0.00; O -0.12 -0.98 -0.09; O 0.66 1.63 0.01; Zn 1.82 -1.10 0.62; O -1.39 0.46 1.89; Zn -0.21 -1.16 -2.10; Ga -0.75 2.01 1.14; In -2.40 -1.03 0.83; Zn 0.50 2.00 -1.84; O -0.83 0.72 -2.60; O 2.50 0.38 1.73; Zn 2.36 2.12 0.74; Zn -2.43 1.47 -1.69; O -1.97 2.68 -0.09; O -3.45 0.46 -0.30", "H's_wavenumbers_cm⁻¹": [3265, 1084, 968], "formation_energy_eV": {"r²SCAN": -0.23, "HSE06": -0.04, "DD-PBE0": 0.39, "HISS": 0.25, "HSE06, relaxed": -0.02}, "of_which_the_images'_correction_in_r²SCAN_eV": 0.13, "a_lower_form_one_hop_away": {"hop": "the proton moves to another O", "barrier_in_r²SCAN_eV": 0.81, "formation_energy_eV": {"r²SCAN": -0.66, "HSE06": -0.48, "DD-PBE0": -0.06, "HISS": -0.25, "HSE06, relaxed": -0.46}}, "to_add_for_a_free_energy_eV": {"for its H, against 0.05 bar of H₂": {"100 °C": 0.45, "250 °C": 0.57}}}, {"charge": "0", "searched_without": "any start from the hydroxyl beside trapped electrons, which with one electron may be a form too, and the lowest", "starting_structures": "2, of which 1 trapped their charge elsewhere in the film and 1 gave electrons to the conduction band", "no_form": "r²SCAN found none here, and the hybrids weren't tried."}, {"charge": "−1", "searched_as": "H⁻ on metal", "starting_structures": "45, of which 12 went to another place or bonding and 3 gave electrons to the conduction band", "hydrogen_is": "H on metal", "hydrogen": [{"nearest_O_Å": 2.417, "its_metals": "Zn at 1.64 Å (3 O), Zn at 1.70 Å (3 O)", "Bader_charge_e": -0.41}], "from_the_chosen_site_Å": 3.21, "film's_change": {"furthest_move": "Ga by 0.87 Å", "move_over_0.5_Å": "1 Ga and 2 O", "bonds_broken": "1 Ga–O", "bonds_made": "2 Ga–O"}, "atoms_within_3.5_Å_xyz": "H 0.00 0.00 0.00; Zn 1.21 -1.11 -0.04; Zn -0.03 0.49 1.63; O -0.42 -1.28 -2.01; O 1.55 -0.76 2.00; O -2.39 1.52 -0.61; O -1.88 -0.24 2.21; O -0.21 2.40 1.64; Zn -0.99 2.77 -0.12; Zn -3.02 0.22 0.66; Zn 0.49 -0.03 -3.15; O 2.64 1.64 0.87; O 3.06 -0.88 -0.77; O 1.42 -2.94 -0.93; O 1.93 1.14 -2.55; Ga -2.26 -1.40 -2.12; Zn 3.16 1.08 -0.98", "H's_wavenumbers_cm⁻¹": [1459, 1327, 434], "highest_filled_Kohn–Sham_level_with_over_8%_on_H,_where_near_or_over_the_valence_edge_eV": {"HSE06": -2.44, "DD-PBE0": -3.49, "HISS": -3.3, "HSE06, relaxed": -2.44}, "formation_energy_eV": {"r²SCAN": 1.04, "HSE06": 0.9, "DD-PBE0": 0.45, "HISS": 0.66, "HSE06, relaxed": 0.88}, "of_which_the_images'_correction_in_r²SCAN_eV": 0.1, "a_lower_form_one_hop_away": {"hop": "from H on metal to a hydroxyl", "barrier_in_r²SCAN_eV": 1.01, "formation_energy_eV": {"r²SCAN": 0.9, "HSE06": 0.76, "DD-PBE0": 0.35, "HISS": 0.63, "HSE06, relaxed": 0.72}}, "to_add_for_a_free_energy_eV": {"for its H, against 0.05 bar of H₂": {"100 °C": 0.31}}}, {"charge": "−1", "searched_as": "a hydroxyl beside two trapped electrons", "starting_structures": "87, of which 30 gave electrons to the conduction band, 8 went to another place or bonding and 2 trapped their charge elsewhere in the film", "hydrogen_is": "a hydroxyl", "hydrogen": [{"nearest_O_Å": 0.967, "next_O_Å": 2.54, "between_those_O_Å": 3.21, "nearest_O's_metals": "Zn at 2.02 Å (4 O), Ga at 2.10 Å (5 O), Zn at 2.28 Å (3 O)", "Bader_charge_e": 0.54}], "trapped_electrons": {"of_the_highest_filled_level": "Zn with 3 O has 25% (and gains 0.60 e), Zn with 3 O has 21% (and gains 0.42 e)", "closest_of_those_metals": "Zn–Zn at 2.39 Å, against 2.94 in the perfect film"}, "from_the_chosen_site_Å": 3.02, "film's_change": {"furthest_move": "O by 1.37 Å", "move_over_0.5_Å": "1 O", "bonds_broken": "1 Zn–O", "bonds_made": "1 Ga–O"}, "atoms_within_3.5_Å_xyz": "H 0.00 0.00 0.00; O -0.61 0.04 0.75; Zn -1.05 -1.92 0.85; Zn -2.13 1.17 -0.52; O 1.18 -2.09 -0.84; Ga 0.51 0.02 2.52; Ga 1.68 1.97 0.09; O 2.56 0.42 -0.41; Zn -1.39 -0.17 -2.35; Ga 2.00 -0.73 -1.73; O 1.32 1.62 1.88; O 0.67 -1.93 2.00; O 0.57 2.62 -1.20; O 0.73 -0.01 -2.90", "H's_wavenumbers_cm⁻¹": [3710, 782, 715], "trapped_electrons'_Kohn–Sham_level_eV": {"r²SCAN": -0.24, "HSE06": -0.79, "DD-PBE0": -1.7, "HISS": -1.21, "HSE06, relaxed": -0.88}, "formation_energy_eV": {"r²SCAN": 1.1, "HSE06": 0.95, "DD-PBE0": 0.54, "HISS": 0.8, "HSE06, relaxed": 0.92}, "of_which_the_images'_correction_in_r²SCAN_eV": 0.11, "to_add_for_a_free_energy_eV": {"for its H, against 0.05 bar of H₂": {"100 °C": 0.44}}, "relaxed_at_+1,_in_r²SCAN_at_the_lower_cutoff": {"over_the_form_given_at_+1_eV": 0.14, "film's_furthest_atom_from_its_first_place_Å": 0.24}}], "level_(+1/−1)_from_the_conduction_edge_eV": {"r²SCAN": 0.64, "HSE06": 0.47, "DD-PBE0": 0.03, "HISS": 0.2, "HSE06, relaxed": 0.45}, "that_level_with_each_form_at_−1_eV": {"searched as H⁻ on metal": {"r²SCAN": 0.64, "HSE06": 0.47, "DD-PBE0": 0.03, "HISS": 0.2, "HSE06, relaxed": 0.45}, "searched as a hydroxyl beside two trapped electrons": {"r²SCAN": 0.67, "HSE06": 0.49, "DD-PBE0": 0.07, "HISS": 0.27, "HSE06, relaxed": 0.47}}, "that_level_with_the_lower_forms_one_hop_away_eV": {"r²SCAN": 0.78, "HSE06": 0.62, "DD-PBE0": 0.21, "HISS": 0.44, "HSE06, relaxed": 0.59}, "stable_charge_at_the_conduction_edge,_before_any_hop": {"r²SCAN": "+1", "HSE06": "+1", "DD-PBE0": "+1", "HISS": "+1", "HSE06, relaxed": "+1"}, "those_methods_agree_on_it": true, "notes": ["In the first form at −1, the film doesn't go back once the defect is undone, but in r²SCAN stays 0.41 eV over where it began.", "In the second form at −1, in r²SCAN, the highest filled level lies over the conduction edge or within 0.3 eV of it, so in a larger cell the band may take its electrons."], "note_on_the_runs": "A run of rough relaxations has up to four, with the time of all and the steps of the longest.", "run_times": ["rough r²SCAN relaxations of a search, in our DFT code, 32 runs (154 to 155 atoms): 44 to 687 s each on 8 vCPUs (AMD EPYC, Intel Xeon).", "relaxations with a learned potential, and not DFT, 2 runs (155 atoms): 5 to 6 s each on one shared H100.", "r²SCAN relaxation and single point, in our DFT code, 4 runs (154 to 155 atoms): 150 to 602 s each on 8 vCPUs (AMD EPYC, Intel Xeon).", "single points in HSE06, DD-PBE0, HISS, with the search for lower states, in our DFT code, 3 runs (154 to 155 atoms): 34 to 35 s each on one H200.", "HSE06 relaxation and single point, in our DFT code, 3 runs (154 to 155 atoms): 20 to 28 s each on one H200.", "r²SCAN force constants by finite differences, in our DFT code, 3 runs (155 atoms): 136 to 297 s each on 8 vCPUs (AMD EPYC).", "the molecule H₂ in each method, in our DFT code (2 atoms): 46 s on one H200.", "rough r²SCAN relaxations of a search, in our DFT code, 24 runs (154 to 155 atoms): 98 to 1,625 s each on 4 vCPUs (AMD EPYC, Intel Xeon).", "single points in HSE06, DD-PBE0, HISS, with the search for lower states, in our DFT code (155 atoms): 1,232 s on 16 vCPUs (Intel Xeon).", "HSE06 relaxation and single point, in our DFT code (155 atoms): 1,248 s on 16 vCPUs (Intel Xeon).", "r²SCAN relaxation and single point, in our DFT code (154 atoms): 11 s on one H200.", "single points in r²SCAN, HSE06, DD-PBE0, HISS, with the search for lower states, in our DFT code (154 atoms): 93 s on one H200.", "single points in HSE06, with the search for lower states, in our DFT code (154 atoms): 31 s on one H200."]}